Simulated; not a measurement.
{"molecule": "In(NEtMe)3", "what": "The cross section and rate for the ionisation of tris(ethylmethylamido)indium by electrons, with its polarisability, in the gas", "formula": "C9H24InN3", "ligands": {"NEtMe": "ethylmethylamido"}, "about": "Each species is calculated as one molecule in vacuum, in its lowest form found. Molecules are chosen to fill series, and some have never been made.", "series": ["The ions of M(NEtMe)3, in the gas", "The ions of InX3, in the gas", "The ions of InH₃₋ₙ(NEtMe)ₙ, in the gas", "The ions of InMe₃₋ₙ(NEtMe)ₙ, in the gas", "The ions of InCl₃₋ₙ(NEtMe)ₙ, in the gas"], "method": {"structure": "The lowest form found of the neutral, a singlet, from starts that the learned potential OrbMol-v2 proposed. It was relaxed in ωB97X-D3(BJ), in PySCF.", "cross_section": "The binary-encounter-Bethe (BEB) model of Kim and Rudd (Phys. Rev. A 50, 3954), a formula with no fitted constant, on the binding and kinetic energies of Hartree–Fock orbitals from PySCF 2.15.1. Those are in def2-TZVP. The level with the largest share (86%) of the orbital that ωB97X-D3(BJ)'s ion lacks is moved to ωB97M-V's vertical ionisation energy, as is any that lies above that, and the others keep Hartree–Fock's energies, which are often too deep. The rates depend strongly on those levels, so they're rougher than the peak. It's the total over all the ions that a collision gives, but leaves out excitation followed by autoionisation. Orbitals of like energies are listed together. Atoms beyond Ne have that basis uncontracted, and SBKJC core potentials, after Huo and Kim (Chem. Phys. Lett. 319, 576). Ionisation from those cores is left out.", "on_G₀W₀'s_levels": "The same sum, on ωB97X-D3(BJ)'s orbitals in that basis, with their binding energies from PySCF's G₀W₀ (density-fitted, by analytic continuation), and with no level moved. Each estimates a band of the photoelectron spectrum, without spin–orbit coupling, though beyond about 20 eV a real band often breaks up into satellites. Levels that DFT puts deeper than 40 eV only keep DFT's energies, and are marked so. A level's make-up is Löwdin's, in the free atoms' orbitals.", "dipole_and_polarisability": "ωB97M-V without its VV10 term, in PySCF, with all electrons in x2c-TZVPPall and diffuse functions. The polarisability is the electronic part alone, from the dipole in small static fields."}, "checks_against_measurements": ["On 13 measured peak cross sections of main-group molecules (etchants, CO2 and halides of Si, Ga, Ge and Sn), BEB on Hartree–Fock's levels is off by a mean of 1.54 Å² (20.6%), and it misses the limits that were set beforehand (20% in values, 50% in their differences, and 85% of those with the right sign). Its mean signed error is -9.8%, and its largest is 3.71 Å². Its differences between related molecules are 38% off, and 10 of the 11 that are clearly not zero have the right sign. On those 13, BEB on G₀W₀'s levels is off by 22.7%, and misses the limits too. On 7 more (alcohols, oxides of nitrogen and C2H2), which are too few to judge, the two are off by 12.5% and 20.6%, or 16.1% and 19.5% with a rough value for SiMe4.", "The rates, and the cross sections away from the peak, aren't checked.", "On 240 measured photoelectron bands up to 20 eV, of 50 small closed-shell molecules with no metal (matched in order), G₀W₀ is off by a mean of 0.24 eV (1.6%) and at most 1.0 eV, which passes the limit of 3% that was set beforehand. On 58 measured first bands of closed shells, many with heavy atoms, G₀W₀ is off by a mean of 0.15 eV (1.3%) and at most 0.5 eV, which passes the limit of 3% that was set beforehand. Radicals' aren't checked.", "On 16 measured polarisabilities (of hydrides, halides, three metallocenes and OsO4), ωB97M-V is off by a mean of 0.31 Å³ (3.6%), which passes the limit of 6% that was set beforehand, as do its trends. It had no case like this one, so this counts as unchecked."], "vertical_ionisation_energy_eV": {"ωB97M-V": 7.32, "PBE0-D3(BJ)": 6.88, "r²SCAN-D4": 6.57, "B2GP-PLYP-D3(BJ)": 7.28}, "Hartree–Fock_orbitals_[binding_eV,kinetic_eV,electrons]": [[8.6, 43.6, 2, "moved to the ionisation energy"], [9.0, 42.5, 2], [9.2, 39.2, 2], [11.3, 44.4, 2], [11.6, 42.7, 2], [13.1, 32.6, 6], [13.3, 35.3, 6], [13.6, 28.5, 2], [14.1, 30.9, 4], [14.3, 30.5, 2], [15.1, 26.8, 4], [15.4, 26.4, 2], [15.6, 31.1, 2], [16.1, 30.9, 2], [16.6, 30.5, 8], [17.1, 26.3, 4], [17.6, 24.4, 2], [21.3, 39.2, 4], [21.7, 37.1, 2], [23.8, 39.2, 6], [26.9, 63.5, 4], [27.2, 51.1, 2], [27.6, 110.1, 8], [27.9, 78.8, 2], [32.0, 47.8, 6], [96.9, 89.5, 6], [144.1, 59.7, 2], [305.6, 436.0, 18], [422.2, 601.9, 6]], "BEB_cross_section_Å²": {"8 eV": 0.151, "10 eV": 0.869, "12 eV": 1.94, "15 eV": 4.63, "20 eV": 11.7, "30 eV": 22.7, "50 eV": 32.4, "70 eV": 34.7, "100 eV": 34.1, "200 eV": 27.5, "500 eV": 16.3, "1000 eV": 9.96}, "its_peak": {"eV": 77, "Å²": 34.8}, "BEB_rate_coefficient_for_Maxwellian_electrons_m³_per_s": {"kT = 2 eV": {"value": 1.2e-15, "with_the_methods'_highest_and_lowest_ionisation_energies": [1.2e-15, 1.6e-15]}, "kT = 3 eV": {"value": 7.6e-15, "with_the_methods'_highest_and_lowest_ionisation_energies": [7.6e-15, 9e-15]}, "kT = 5 eV": {"value": 4.5e-14, "with_the_methods'_highest_and_lowest_ionisation_energies": [4.5e-14, 4.9e-14]}, "kT = 10 eV": {"value": 2.3e-13, "with_the_methods'_highest_and_lowest_ionisation_energies": [2.3e-13, 2.4e-13]}}, "on_G₀W₀'s_levels": {"G₀W₀_levels_[binding_eV,kinetic_eV,electrons,make-up]": [[7.5, 45.1, 2, "76% N 2p"], [7.8, 44.1, 2, "74% N 2p"], [8.2, 39.3, 2, "65% N 2p, 20% H 1s"], [10.3, 46.0, 2, "49% N 2p"], [10.6, 44.3, 2, "48% N 2p, 22% C 2p"], [12.3, 32.9, 6, "56% C 2p, 36% H 1s"], [12.4, 36.8, 4, "60% C 2p, 24% H 1s"], [12.6, 31.6, 4, "48% C 2p, 32% H 1s"], [13.2, 31.7, 4, "52% C 2p, 36% H 1s"], [13.4, 31.2, 2, "52% C 2p, 36% H 1s"], [14.1, 27.4, 4, "58% C 2p, 33% H 1s"], [14.4, 26.9, 2, "57% C 2p, 32% H 1s"], [14.4, 32.1, 2, "59% C 2p, 23% H 1s"], [14.8, 31.7, 2, "56% C 2p, 22% H 1s"], [15.3, 31.1, 8, "54% C 2p, 20% H 1s"], [15.7, 27.5, 4, "53% C 2p, 22% H 1s"], [16.1, 25.5, 2, "55% C 2p, 24% H 1s"], [18.8, 41.2, 2, "30% C 2p, 29% H 1s"], [19.2, 39.4, 4, "28% H 1s, 27% C 2p"], [21.1, 40.8, 6, "39% C 2s, 32% H 1s"], [23.4, 88.0, 4, "59% In 4d, 20% C 2s"], [23.8, 111.9, 6, "89% In 4d"], [24.0, 56.7, 4, "40% C 2s, 24% In 4d"], [24.0, 63.5, 2, "34% C 2s, 32% In 4d"], [27.0, 48.1, 6, "40% N 2s, 28% C 2s"], [84.7, 89.8, 6, "100% In 4p", "DFT's"], [127.8, 60.4, 2, "99% In 4s", "DFT's"], [279.7, 435.5, 18, "99% C 1s", "DFT's"], [391.3, 601.4, 6, "100% N 1s", "DFT's"]], "BEB_cross_section_Å²": {"8 eV": 0.129, "10 eV": 1.29, "12 eV": 2.7, "15 eV": 6.57, "20 eV": 15.2, "30 eV": 27.6, "50 eV": 37.8, "70 eV": 39.9, "100 eV": 38.8, "200 eV": 30.9, "500 eV": 18.2, "1000 eV": 11.1}, "its_peak": {"eV": 74, "Å²": 40.0}, "BEB_rate_coefficient_for_Maxwellian_electrons_m³_per_s": {"kT = 2 eV": 1.7e-15, "kT = 3 eV": 1e-14, "kT = 5 eV": 5.9e-14, "kT = 10 eV": 2.9e-13}, "agreement": "Its first level, at 7.51 eV, is 3% above ωB97M-V's vertical ionisation energy. Its peak is 15% above that on Hartree–Fock's levels, and its rate at kT = 3 eV is 37% above theirs."}, "in_ωB97M-V": {"dipole_moment_D": 0.92, "mean_polarisability_Å³": 26.5}, "atoms_in_ωB97X-D3(BJ)_Å": "In 0.000 0.000 0.000; C 0.788 3.228 -0.112; C 1.855 2.394 0.586; N 1.355 1.105 1.019; C 2.210 0.451 1.988; H -0.060 3.409 0.568; H 1.191 4.204 -0.426; H 0.399 2.722 -1.010; H 2.213 2.951 1.476; H 2.743 2.294 -0.078; H 2.315 1.058 2.910; H 1.790 -0.525 2.280; H 3.236 0.269 1.604; C -0.818 -3.114 -0.563; C -1.435 -2.614 0.736; N -0.790 -1.411 1.215; C -1.155 -1.056 2.571; H -1.306 -4.039 -0.908; H -0.918 -2.372 -1.372; H 0.255 -3.322 -0.423; H -1.332 -3.404 1.507; H -2.531 -2.476 0.599; H -0.627 -0.143 2.888; H -2.243 -0.869 2.691; H -0.885 -1.861 3.284; C -2.766 -0.021 -1.734; C -1.547 -0.023 -2.648; N -0.349 0.395 -1.951; C 0.776 0.644 -2.828; H -3.675 -0.316 -2.280; H -2.928 0.984 -1.313; H -2.645 -0.727 -0.896; H -1.433 -1.027 -3.115; H -1.729 0.675 -3.490; H 1.648 0.996 -2.252; H 1.096 -0.256 -3.394; H 0.537 1.427 -3.575", "run_times": ["ωB97X-D3(BJ) relaxations of a neutral species, with its vibrations, and its single points in four functionals and with spin–orbit coupling, and its ions at that structure, its Hartree–Fock orbitals and its dipole in small fields, in PySCF (37 atoms): 3,488 s on 16 vCPUs (AMD EPYC).", "ωB97X-D3(BJ) single points of a neutral and its cation, with the neutral's Hartree–Fock orbitals and G0W0 levels, in PySCF (37 atoms): 830 s on 32 vCPUs (AMD EPYC)."]}